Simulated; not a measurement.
{"formula": "CaYSi4", "space_group": "Immm", "property": "Bader charges", "method": {"name": "r²SCAN, with Bader's analysis of the density", "program": "our DFT code", "known_error": "In our tests on over 100 crystals, our DFT code's and VASP's mean charges of an element differed by 0.01 e in the median, and by about 0.3 e at most, in perchlorates, where our DFT code's match a calculation with all the electrons."}, "notes": ["A Bader charge is not an oxidation state: in a salt it's usually smaller, and in an alloy it also counts how the atoms share the space.", "Our own script averages the atoms' charges, and gives any maximum of the density on a bond between two like atoms of a non-metal or metalloid to those atoms.", "Electrons between the atoms, as in an electride, count as an atom's unless the density has a maximum there."], "caution": "The crystal's structure or ground state is in some doubt; see the notes after the results.", "structure": {"cell": {"a": 3.882, "b": 7.379, "c": 8.29}, "sites": [["Ca", "2a", 0, 0, 0], ["Y", "2c", 0.5, 0.5, 0], ["Si", "8l", 0, 0.3383, 0.2491]], "relaxed_in": "r²SCAN", "starting_structure": "a calculated one from the Alexandria database"}, "values": {"mean_charges_e": {"Ca": 1.34, "Y": 1.63, "Si": -0.74}, "mean_basin_volumes_Å3": {"Ca": 13.4, "Y": 16.2, "Si": 22.3}}, "ground_state": {"method": "r²SCAN", "program": "our DFT code", "energy_above_hull_meV_per_atom": 91, "magnetic_order": "none"}, "notes_on_the_results": {"notes": ["The remaining notes are on the crystal's structure and ground state.", "Another structure of this formula, one built by analogy with a form of CaLaSi₄, in space group I-4m2, lies 47 meV per atom below the crystal."]}, "run_times": {"this_property": ["Our DFT code, r²SCAN single point with Bader charges (6 atoms, 800 k-points): 21 s on 4 vCPUs (Intel Xeon)."]}}